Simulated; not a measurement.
{"formula": "Li2BeF4", "space_group": "R-3", "property": "surface energy and band edges", "of": {"face": "(2 1 -3 1)", "termination": "Li, with Li at 0.11 Å and 3 F at 0.70 Å beneath it as cut"}, "method": {"name": "r²SCAN on a slab", "program": "dft"}, "notes": ["The cut isn't flat, but goes round some atoms.", "The cut breaks 13.9 Li–F (1.84 to 1.88 Å) bonds per nm², for the two new faces together.", "The slab is bare and stoichiometric. A learned potential (PET-OMat) chose its cut and starting positions, from which r²SCAN relaxed it.", "The remaining notes are on the crystal's structure and ground state.", "The gap of a halide in r²SCAN is typically 25 to 35% too narrow, by our tests."], "caution": "Some of these results are doubtful; see the notes after them.", "structure": {"cell": {"a": 13.257, "c": 8.856}, "sites": [["Li", "18f", 0.0168, 0.2078, 0.0851], ["Li", "18f", 0.0209, 0.2148, 0.4183], ["Be", "18f", 0.0157, 0.2122, 0.7504], ["F", "18f", 0.0057, 0.3237, 0.7512], ["F", "18f", 0.0762, 0.2046, 0.8963], ["F", "18f", 0.0827, 0.21, 0.6067], ["F", "18f", 0.1055, 0.2158, 0.2521]], "relaxed_in": "r²SCAN", "starting_structure": "a measured one from the Crystallography Open Database", "slab": {"atoms": 126, "thickness_A": 11.7, "surface_cell": {"a": 8.2, "b": 14.07, "gamma": 87.2}}}, "values": {"surface_energy_J_per_m2": null, "ionisation_energy_eV": null, "electron_affinity_eV": null}, "ground_state": {"method": "r²SCAN", "program": "dft", "energy_above_hull_meV_per_atom": 0, "magnetic_order": "none"}, "notes_on_the_results": {"notes": ["More than 3.5 Å below the face, neighbouring atoms move 0.5 Å against each other as the slab relaxes, so it may no longer be a piece of this crystal. So its figures are unreliable, and none is given as a value."], "on_the_method": {"known_error": "None applies, since it gives no value."}}, "run_times": {"this_property": ["The learned potential PET-OMat, first guess at the structure, which DFT may not use (42 atoms): 12 s on 4 vCPUs (Intel Xeon).", "The learned potential PET-OMat, screening and relaxations of candidate slabs, 4 runs: from 2.7 min (at most 128 atoms, 1 face) to 12 min (at most 200 atoms, 5 faces) on 16 vCPUs (AMD EPYC), summing to 25 min.", "r²SCAN relaxation in a fixed cell, 7 runs (4 k-points, cell with vacuum): from 38 s (126 atoms, 5 steps) to 1.7 min (126 atoms, 9 steps) on 16 vCPUs (Intel Xeon), summing to 7.8 min.", "r²SCAN single point, 11 runs: from 17 s (42 atoms, 42 k-points) to 2.0 min (210 atoms, 6 k-points, cell with vacuum) on 16 vCPUs (Intel Xeon), summing to 8.0 min.", "r²SCAN single point, 2 runs (42 atoms, 36 k-points): 30 s each on 4 vCPUs (Intel Xeon).", "r²SCAN single point with band energies, 3 runs (cell with vacuum): from 96 s (126 atoms, 9 k-points, bands at 20 k-points) to 4.3 min (210 atoms, 6 k-points, bands at 17 k-points) on 16 vCPUs (Intel Xeon), summing to 7.8 min.", "r²SCAN single point with band energies (42 atoms, 3×3×3 k-mesh, bands at 1 k-point): 16 s on 4 vCPUs (Intel Xeon).", "HSE06 single point with band energies (42 atoms, 3×3×3 k-mesh, bands at 1 k-point): 37 s on 16 vCPUs (Intel Xeon).", "HSE06 single point, 3 runs (cell with vacuum): from 1.8 min (84 atoms, 4 k-points) to 2.4 min (126 atoms, 2 k-points) on 16 vCPUs (Intel Xeon), summing to 6.5 min.", "Together these used 15 vCPU-hours.", "These runs were for 4 cuts of its faces together."]}}